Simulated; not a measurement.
{"formula": "Ag4CuCl5", "space_group": "R3m", "property": "spin–orbit splittings at the band edges", "method": {"name": "r²SCAN with spin–orbit coupling", "program": "dft", "known_error": "In our tests on 11 semiconductors with no atom heavier than tellurium, r²SCAN's split-off energies were typically 5% under the measured ones (in Carrier and Wei, arXiv:cond-mat/0403409), while its gaps are usually too narrow, and its spin splittings have had only one test against measurement (Sakano et al., arXiv:1205.3005)."}, "notes": ["The bands, and so the gap, were made self-consistent with spin–orbit coupling, with no atom moved.", "The remaining notes are on the crystal's structure and ground state.", "r²SCAN binds monovalent Cu in halides too weakly against divalent Cu and the metal, by 0.3 to 0.5 eV for each Cu atom in our tests against measurement. So it makes the real CuCl, CuBr and CuI unstable, and halides with less Cu too stable.", "r²SCAN+rVV10 puts Cu's and Ag's filled d levels too high, so such a compound's gap is typically 1 to 2 eV too narrow, and can close."], "values": {"r²SCAN_gap_without_the_coupling_eV": 0.51, "r²SCAN_gap_with_the_coupling_eV": 0.46, "valence_top_at": "Γ", "conduction_bottom_at": "Γ", "valence_spin_splitting_meV": 0, "valence_spin_splitting_coefficient_α_eV_Å": "under 0.05", "conduction_spin_splitting_meV": 0, "conduction_spin_splitting_coefficient_α_eV_Å": "under 0.05"}, "structure": {"cell": {"a": 3.831, "c": 55.392}, "sites": [["Ag", "3a", 0, 0, 0], ["Ag", "3a", 0, 0, 0.1943], ["Ag", "3a", 0, 0, 0.4029], ["Ag", "3a", 0, 0, 0.5972], ["Cu", "3a", 0, 0, 0.7953], ["Cl", "3a", 0, 0, 0.0446], ["Cl", "3a", 0, 0, 0.2389], ["Cl", "3a", 0, 0, 0.4477], ["Cl", "3a", 0, 0, 0.6418], ["Cl", "3a", 0, 0, 0.8359]], "relaxed_in": "r²SCAN+rVV10", "starting_structure": "a calculated one from the Alexandria database"}, "ground_state": {"method": "r²SCAN+rVV10", "program": "dft", "energy_above_hull_meV_per_atom": 89, "magnetic_order": "none"}, "notes_on_the_results": {"notes": ["Without the coupling, the valence edge at Γ has three levels within 285 meV. With it, the second pair of levels there lies 85 meV lower than the first, and the third 331 meV lower. The closest fit to one threefold level has a split-off energy of 111 meV, with the reverse of the coupling's sign in p orbitals. That doesn't count as a value, since unrelated levels can fit an energy so far under their spread by chance.", "Without the coupling, the conduction edge isn't a threefold level that lies clear of the other bands, so it gets no split-off energy.", "Spins at the valence edge: the band's two branches lie within 1 meV of each other. Near Γ they have no splitting that is linear in k, or one with a coefficient under 0.05 eV Å. The fit gives about 0.035, which is too small to be resolved here.", "Spins at the conduction edge: the band's two branches lie within 1 meV of each other. Near Γ they have no splitting that is linear in k, or one with a coefficient under 0.05 eV Å. The fit gives about 0.046, which is too small to be resolved here."]}, "run_times": {"this_property": ["r²SCAN single point, 2 runs (10 atoms): 7 s (49 k-points) and 18 s (196 k-points) on 4 vCPUs (Intel Xeon).", "r²SCAN single point with band energies, 2 runs (10 atoms, 121 k-points): 16 s (bands at 8 k-points) and 29 s (bands at 63 k-points) on 4 vCPUs (Intel Xeon).", "r²SCAN+SOC single point with band energies (10 atoms, 100 k-points, with a search for the band edges over many further k-points): 17 s on 16 vCPUs (AMD EPYC).", "Together these used 9.2 vCPU-minutes."]}}